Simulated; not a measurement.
{"formula": "SrHgCd", "space_group": "P-6m2", "property": "Bader charges", "method": {"name": "r²SCAN, with Bader's analysis of the density", "program": "our DFT code", "known_error": "In our tests on over 100 crystals, our DFT code's and VASP's mean charges of an element differed by 0.01 e in the median, and by about 0.3 e at most, in perchlorates, where our DFT code's match a calculation with all the electrons."}, "notes": ["A Bader charge is not an oxidation state: in a salt it's usually smaller, and in an alloy it also counts how the atoms share the space.", "Our own script averages the atoms' charges, and gives any maximum of the density on a bond between two like atoms of a non-metal or metalloid to those atoms.", "Electrons between the atoms, as in an electride, count as an atom's unless the density has a maximum there.", "The values leave out spin–orbit coupling."], "caution": "The crystal's structure or ground state is in some doubt; see the notes after the results.", "structure": {"cell": {"a": 5.01, "c": 4.002}, "sites": [["Sr", "1a", 0, 0, 0], ["Hg", "1d", "1/3", "2/3", 0.5], ["Cd", "1f", "2/3", "1/3", 0.5]], "relaxed_in": "r²SCAN", "starting_structure": "a calculated one from the Alexandria database"}, "values": {"mean_charges_e": {"Sr": 1.38, "Hg": -0.97, "Cd": -0.42}, "mean_basin_volumes_Å3": {"Sr": 21.0, "Hg": 35.4, "Cd": 30.6}}, "ground_state": {"method": "r²SCAN", "program": "our DFT code", "energy_above_hull_meV_per_atom": 8, "magnetic_order": "none"}, "notes_on_the_results": {"notes": ["The remaining notes are on the crystal's structure and ground state.", "The crystal lies 8 meV per atom above another structure of this formula, one built by analogy with a form of SrAuCd, in space group Pnma."]}, "run_times": {"this_property": ["Our DFT code, r²SCAN single point with Bader charges (3 atoms, 2,873 k-points): 27 s on 4 vCPUs (Intel Xeon)."]}}